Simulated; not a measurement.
{"formula": "EuO", "space_group": "Fm-3m", "property": "relaxed structure and ground state", "method": {"name": "AM05", "program": "VASP 6.6.1", "in_general": "The crystal is relaxed with density functional theory in VASP, a plane-wave PAW code, using AM05, a GGA functional, with spin. DFT starts from a learned potential's guess (PET-MAD or PET-OMat) where that lies near the starting structure, and from the starting structure too where the guess goes far. A few collinear magnetic orders are tried wherever a moment survives, and the relaxation keeps the starting symmetry unless such an order lowers it. All this is at 0 K, for perfectly ordered crystals, without zero-point energy, spin–orbit coupling, a Hubbard U or long-range dispersion forces. VASP gives the energies, forces and stresses, and our own optimiser moves the atoms and the cell, with the stress corrected for the finite cutoff.", "caveats": ["The ground state's runs didn't search the filling of the open d or f shell, so a state of lower energy, perhaps with a gap, may have been missed."]}, "notes": ["Eu's 4f electrons are in the valence. Functionals often place such levels poorly, and we haven't tested AM05 on them."], "structure": {"cell": {"a": 4.974}, "sites": [["Eu", "4a", 0, 0, 0], ["O", "4b", 0.5, 0.5, 0.5]], "relaxed_in": "AM05", "starting_structure": "a measured one from the Crystallography Open Database", "before_relaxation": {"space_group": "Fm-3m", "cell": {"a": 5.144}, "sites": [["Eu", "4a", 0, 0, 0], ["O", "4b", 0.5, 0.5, 0.5]]}}, "values": {"volume_Å3_per_atom": 15.38, "density_g_per_cm3": 9.06, "band_gap_eV": 0.0, "magnetic_order": "ferromagnetic", "net_spin_moment_μB_per_formula_unit": 6.9, "largest_atomic_spin_moment_μB": 6.51}, "measured": ["Measured at an unlisted temperature: a = 5.144 Å (Wyckoff, Crystal Structures, volume 1, 1963; COD 9008633). The relaxed volume is 9.6% smaller."], "notes_on_the_results": {"notes": ["Relaxed EuO: space group Fm-3m, 2 atoms in the primitive cell, 15.38 Å³ per atom, 9.06 g/cm³", "Neighbours: Eu has 6 O at 2.49 Å [EuO₆ octahedron]. O has 6 Eu at 2.49 Å. The shortest Eu–Eu distance is 3.52 Å.", "Elemental O couldn't be calculated in AM05, so there is no formation energy.", "Magnetism: ferromagnetic, with a net moment of 6.90 μB per formula unit (μ₀M = 2.613 T). The pairs that O bridges at over 140° are Eu–O–Eu at 4.97 Å (180°). The moments within atomic spheres, whose radii are about 0.4 of each atom's shortest bond and so grow with it, are Eu 6.51, O −0.09 μB.", "This is the lowest state found from five collinear starts. On the structure relaxed from parallel spins, rougher runs with fewer k-points give the states these energies in meV per Eu, by the share of Eu–Eu pairs that are opposed: parallel, 0; 1/3 at 3.52 Å and 1/3 at 4.97 Å, +13.7; 2/3 at 3.52 Å and none at 4.97 Å, +31; half at 3.52 Å and all at 4.97 Å, +45. With each relaxed and with the full k-points, the best other state of short period lies 32 meV per Eu higher. An order that turns over less often, as with two layers up and two down, or unevenly, as with one spin in four, lies closer to parallel spins, at +13.7 meV per Eu with the full k-points, but isn't counted as the best other state. The list leaves out further states, from +46 up.", "Band gap (AM05): none, so it is a metal. The density of states at the Fermi level, averaged over about 0.1 eV, is 0.73 per eV per atom. Its spin polarisation is 82%, in favour of the majority spin."]}, "run_times": {"this_calculation": ["VASP, AM05 single point, 8 runs (spin-polarised): from 14 s (2 atoms, 5×5×5 k-mesh, light settings) to 4.6 min (8 atoms, 1,024 k-points) on 16 vCPUs (AMD EPYC), summing to 8.0 min.", "The learned potential PET-OMat, finite-difference Hessian to precondition DFT's relaxation, 5 runs: from 9 s (4 atoms) to 12 s (2 atoms) on 4 vCPUs (AMD EPYC), summing to 51 s.", "VASP, AM05 relaxation, 6 runs (spin-polarised, 3 steps): from 49 s (2 atoms, 11×11×11 k-mesh) to 3.5 min (4 atoms, 1,694 k-points) on 16 vCPUs, summing to 12 min.", "VASP, AM05 single point with band energies (2 atoms, 16×16×16 k-mesh, bands at 132 k-points, spin-polarised): 41 s on 16 vCPUs (AMD EPYC).", "Together these used 5.4 vCPU-hours."]}}